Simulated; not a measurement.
{"film": "amorphous In–Ga–Zn oxide (In:Ga:Zn = 3:2:1)", "defect": "an oxygen vacancy", "method": "Plane-wave PAW DFT in VASP 6.6.1, with the potentials In_d, Ga_d_GW, Zn, O and H, at 450 eV, in a periodic amorphous cell of about 72 metal atoms, made self-consistent at the one k-point (¼, ¼, ¼). Each run begins with a rough one in PBEsol, which in a charged cell gives a BRMIX warning, as it starts from neutral atoms. Every run is a single point at a structure that r²SCAN relaxed in our DFT code, in a cell that a learned potential had quenched. A defect's structure is a minimum from a search about one site. It needn't be the lowest there, nor its charge the stable one. The cell has one defect for about 100 O, and a uniform background cancels any charge. Its O are matched to the perfect film's by the least movement, which also names any vacant site, and a distance from the defect is from the nearest of that site and its H. The O K edge is the absorption of X-rays by one O's 1s electron, in the dipole approximation, as the mean of three polarisations. The cell is made self-consistent, without spin, with a whole 1s electron or half of one taken from that O and from the cell, in the meta-GGA r²SCAN or LAK. With that density held, the empty levels are found at four special k-points. A line's energy is its level, plus the cost in total energy of the whole hole in the same functional, plus one constant for each method, which puts crystalline ZnO's highest peak at 537.6 eV, the median of seven published spectra, which span 1.1 eV. Lines are Gaussians, 1 eV wide at half height, and there are no vibrations or excitations of a second electron. Everything is for 528 to 548 eV. The edge is where the cross-section first reaches 0.25 Mb, the mean energy is weighted by it, and a peak is a maximum that stands out by 3% of the highest. An initial-state shift is the depth of r²SCAN's 1s level with no hole, less the mean in the perfect cell. For that, the levels of the half of the atoms that lie furthest from the defect are aligned with the perfect cell's. The O is the hydroxyl's, or at a vacancy the one within 4 Å whose level the vacancy changes most, up or down. It's compared with the O at the same site of the perfect film. A film's spectrum would be the mean over all its O. The initial-state shifts aren't corrected for the charged defect's periodic images or background. In, Ga and Zn count as bonded to O within 2.65, 2.35 and 2.5 Å, and to H within 2.45, 2.2 and 2.25, and H to O within 1.3.", "film's_making": "The film is modelled by 8 cubic, periodic and stoichiometric cells of 174 atoms, with no surface and no hydrogen of their own. A learned potential cooled each from a melt, at 10 K/ps from 1,900 to 700 K, at no pressure. r²SCAN relaxed the cells to zero pressure, though a cube keeps a shear stress of about 1 GPa, and aged them: it put a vacancy (neutral, and +2) or a proton at each O, or a hydride beside each metal atom, relaxed, undid that and relaxed again, and kept any form that was over 0.04 eV lower with no O–O or metal–metal bond. A wider search can still find lower ones. A sputtered or ALD film isn't made so, and its structure may differ.", "known_errors": "At three sites in r²SCAN with a whole hole, a 3×3×3 mesh in place of the four k-points changed the cross-section by 1% on average, and moved the edge and peaks by at most 0.1 eV, though a faint peak can come or go. No larger cell was tried, and no second code has repeated a spectrum.", "lab_check": "Six measured peaks of crystalline β-Ga₂O₃, In₂O₃ and Mg(OH)₂ were compared with our nearest ones. On the scale that we had fixed beforehand, from the highest peaks of ZnO and MgO, r²SCAN's with a whole hole were 1.0 eV off on average, or 30% of the peaks' spacing, which misses our bar of 15%. That matched different peaks of MgO, so after seeing the spectra we set the scale here on ZnO alone. On it the miss is 0.5 eV (15%) with a whole hole in either functional, which is no fresh test. Half a hole does as well on the oxides, but gives no separate first peak in the hydroxide. The heights weren't checked, and we found no measured spectrum of a film like these or of a defect.", "series": "O K edges: oxygen vacancies in amorphous In–Ga–Zn oxide (In:Ga:Zn = 3:2:1)", "cell": {"name": "cell 6, site 108", "atoms_with_no_defect": "In36 Ga24 Zn12 O102", "side_Å": 13.09, "film's_density_g/cm³": 6.15}, "charge": "+2", "metals_about_the_vacant_site_in_the_perfect_film": "InGa2", "atoms_within_4_Å_of_the_defect_or_described_below,_by_their_numbers_in_this_cell,_xyz_in_Å": "the vacant site: 0.00 0.00 0.00; O 122: 0.83 -0.25 1.16; Ga 49: -1.00 -0.69 1.23; In 17: 1.94 -1.28 -0.33; O 136: -2.35 -0.41 -0.03; O 115: 1.41 0.11 -2.31; O 88: -1.45 2.13 1.01; O 128: 1.60 2.35 0.59; Ga 41: 1.83 1.16 2.00; Ga 55: -0.06 2.95 0.13; O 137: 0.58 -2.60 -1.33; O 168: -1.13 -2.55 1.42; O 143: 0.02 2.85 -1.73; O 93: -1.54 -0.34 2.95; In 3: 0.18 -1.47 -3.17; In 29: -3.08 1.73 -0.35; O 109: 3.49 0.06 -0.69; Zn 65: 0.62 1.58 -3.45; In 0: -0.96 -3.81 -0.31", "about_this_form": ["A wider search in r²SCAN has since found a lower form at this site and charge."], "O": "atom 122", "is": "the most changed O within 4 Å", "neighbours_(and_how_many_O_each_metal_has)": "Ga at 1.88 Å (4 O), Ga at 1.93 Å (4 O), In at 2.13 Å (6 O)", "from_the_defect_Å": 1.45, "in_the_perfect_film": "Ga at 1.85 Å (4 O), Ga at 1.88 Å (4 O), In at 2.20 Å (5 O)", "moved_from_there_Å": 1.43, "initial-state_shift_in_r²SCAN_eV": 0.58, "of_which_the_change_from_the_perfect_film_eV": 0.5, "absorption_in_the_perfect_film": {"cross-section_in_Mb_at_every_0.5_eV_from_528_eV": {"r²SCAN, whole hole": "0.00 0.00 0.00 0.00 0.00 0.00 0.01 0.05 0.14 0.30 0.53 0.78 0.88 0.98 1.11 1.10 1.04 0.92 0.83 0.81 0.75 0.64 0.61 0.59 0.53 0.50 0.50 0.48 0.40 0.34 0.32 0.32 0.35 0.40 0.42 0.42 0.38 0.32 0.28 0.28 0.31", "r²SCAN, half a hole": "0.00 0.00 0.00 0.00 0.00 0.01 0.04 0.09 0.17 0.28 0.43 0.56 0.66 0.82 0.96 1.09 1.21 1.21 1.10 1.05 0.96 0.89 0.86 0.77 0.68 0.67 0.68 0.60 0.51 0.44 0.41 0.42 0.46 0.48 0.49 0.47 0.42 0.34 0.33 0.35 0.37", "LAK, whole hole": "0.00 0.00 0.00 0.00 0.00 0.00 0.01 0.05 0.15 0.31 0.53 0.77 0.87 0.97 1.10 1.10 1.03 0.89 0.78 0.77 0.72 0.60 0.57 0.55 0.51 0.48 0.48 0.46 0.40 0.35 0.32 0.32 0.35 0.39 0.41 0.40 0.37 0.31 0.27 0.28 0.31"}, "peaks_in_eV_(and_Mb)": {"r²SCAN, whole hole": "535.2 (1.12), 545.2 (0.42)", "r²SCAN, half a hole": "536.2 (1.23), 545.0 (0.49)", "LAK, whole hole": "535.2 (1.11), 545.0 (0.41)"}, "edge_eV": {"r²SCAN, whole hole": 532.35, "r²SCAN, half a hole": 532.38, "LAK, whole hole": 532.32}, "mean_energy_eV": {"r²SCAN, whole hole": 538.57, "r²SCAN, half a hole": 538.96, "LAK, whole hole": 538.54}}, "absorption_with_the_defect": {"cross-section_in_Mb_at_every_0.5_eV_from_528_eV": {"r²SCAN, whole hole": "0.00 0.00 0.00 0.00 0.00 0.00 0.01 0.04 0.14 0.36 0.62 0.86 1.18 1.34 1.14 0.86 0.75 0.71 0.70 0.80 0.85 0.75 0.61 0.51 0.48 0.47 0.42 0.38 0.37 0.36 0.35 0.30 0.27 0.27 0.30 0.32 0.30 0.28 0.29 0.32 0.34", "r²SCAN, half a hole": "0.00 0.00 0.00 0.00 0.00 0.01 0.03 0.09 0.20 0.32 0.42 0.60 0.92 1.17 1.21 1.20 1.09 0.90 0.89 1.01 1.04 0.96 0.83 0.71 0.68 0.62 0.55 0.52 0.51 0.47 0.41 0.35 0.33 0.35 0.36 0.34 0.32 0.32 0.33 0.35 0.40", "LAK, whole hole": "0.00 0.00 0.00 0.00 0.00 0.00 0.01 0.05 0.17 0.42 0.68 0.89 1.17 1.26 1.08 0.84 0.75 0.70 0.68 0.78 0.83 0.71 0.56 0.47 0.45 0.44 0.41 0.36 0.36 0.37 0.35 0.30 0.26 0.27 0.30 0.32 0.30 0.27 0.28 0.31 0.34"}, "peaks_in_eV_(and_Mb)": {"r²SCAN, whole hole": "534.4 (1.34), 537.9 (0.86)", "r²SCAN, half a hole": "534.8 (1.21), 537.8 (1.04)", "LAK, whole hole": "534.4 (1.26), 537.9 (0.84), 545.4 (0.32)"}, "edge_eV": {"r²SCAN, whole hole": 532.28, "r²SCAN, half a hole": 532.2, "LAK, whole hole": 532.2}, "mean_energy_eV": {"r²SCAN, whole hole": 538.24, "r²SCAN, half a hole": 538.57, "LAK, whole hole": 538.19}}, "change_from_the_perfect_film_eV": {"edge": {"r²SCAN, whole hole": -0.07, "r²SCAN, half a hole": -0.19, "LAK, whole hole": -0.12}, "mean energy": {"r²SCAN, whole hole": -0.32, "r²SCAN, half a hole": -0.39, "LAK, whole hole": -0.35}}, "run_times": ["r²SCAN ground state, with core levels and field gradients, in VASP, 2 runs (173 to 174 atoms): 489 to 574 s each on 16 vCPUs (Intel Xeon).", "r²SCAN single point with a core hole, and its absorption at that density, in VASP, 2 runs (173 to 174 atoms): 2,729 to 3,260 s each on 16 vCPUs (AMD EPYC).", "r²SCAN single point with half a core hole, and its absorption at that density, in VASP, 2 runs (173 to 174 atoms): 2,241 to 2,375 s each on 16 vCPUs (Intel Xeon).", "LAK single point with a core hole, and its absorption at that density, in VASP, 2 runs (173 to 174 atoms): 3,019 to 3,603 s each on 16 vCPUs (AMD EPYC).", "LAK ground state, with core levels and field gradients, in VASP, 2 runs (173 to 174 atoms): 823 to 831 s each on 16 vCPUs (AMD EPYC, Intel Xeon)."]}